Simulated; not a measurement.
{"formula": "Cs4HBr2F", "space_group": "P2/m", "property": "refractive index and optical absorption", "method": {"name": "r²SCAN+rVV10 by independent particles, moved to HSE06's gap, without excitons, local fields, phonons or spin–orbit coupling", "program": "dft", "known_error": "In our tests on 54 crystals with direct gaps over 1.2 eV, it missed the refractive index measured below the gap by 3% on average, while Abbe numbers were about a quarter too high, and absorption near the edge was often only half the measured."}, "notes": ["The onsets rest on HSE06's gap, which is too narrow in such halides, and leave out excitons, which lower a real edge and so take back part of that error. In our tests on five, that gap lay from 1.5 eV under the measured edge of absorption to 0.3 above it.", "Coordinates of k are in the reciprocal axes of the conventional cell.", "The remaining notes are on the crystal's structure and ground state.", "The gap in r²SCAN+rVV10 is typically 20 to 30% too narrow, by our tests."], "values": {"refractive_index_at_long_wavelengths": 1.64, "electronic_permittivity": 2.7, "refractive_index_at_589_nm": 1.67, "refractive_index_at_589_nm_by_polarisation": {"along b": 1.66, "along a": 1.66, "perpendicular to the ab plane": 1.68}, "birefringence_at_long_wavelengths": 0.018, "birefringence_at_589_nm": 0.02, "abbe_number": 33, "onset_of_direct_absorption_at_1_per_μm_eV": 4.43, "onset_above_band_gap_eV": 0.13, "onset_of_direct_absorption_at_10_per_μm_eV": 4.99, "direct_absorption_at_589_nm_per_μm": 0, "efficiency_of_an_ideal_solar_cell_0.5_μm_thick_by_direct_absorption_percent": 0.0}, "structure": {"cell": {"a": 8.052, "b": 4.647, "c": 8.26, "beta": 108.9}, "sites": [["Cs", "2m", 0.2728, 0, 0.797], ["Cs", "2n", 0.2437, 0.5, 0.2041], ["H", "1a", 0, 0, 0], ["Br", "1f", 0, 0.5, 0.5], ["Br", "1g", 0.5, 0, 0.5], ["F", "1e", 0.5, 0.5, 0]], "relaxed_in": "r²SCAN+rVV10", "starting_structure": "a calculated one from the Alexandria database"}, "ground_state": {"method": "r²SCAN+rVV10", "program": "dft", "energy_above_hull_meV_per_atom": 52, "magnetic_order": "none"}, "notes_on_the_results": {"notes": ["Every transition is moved up by 0.75 eV, which makes the least direct gap 4.36 eV, as in HSE06. The band gap in HSE06 is 4.30 eV, and without phonons nothing is absorbed between the two.", "The transition across r²SCAN+rVV10's least direct gap, at the zone-boundary point k = (0, 0, 0.5), is weak: its Kane energy 2|p|²/m is 0.91 eV, as a mean over polarisations. The first transition at that point whose mean Kane energy is 1 eV or more lies 2.18 eV higher.", "Some polarisation reaches 1 per μm at 4.37 eV, and at 4.72 eV all of them do, a spread of 0.35 eV. The first polarisation lies at 30° from c and the last along b, 90° apart.", "Up to 11 eV, the mean ε₂, smoothed by 0.1 eV, has peaks of 0.89 at 5.6 eV, 2.5 at 7.2 eV, 2.4 at 8.2 eV and 2.3 at 9.8 eV."]}, "run_times": {"this_property": ["HSE06 single point with band energies (8 atoms, 16 k-points, bands at 1 k-point): 12 s on 16 vCPUs (Intel Xeon).", "r²SCAN+rVV10 single point with independent-particle optics (8 atoms, 54 k-points, 79 bands, k·p interpolation between the k-points): 47 s on 4 vCPUs (Intel Xeon).", "r²SCAN+rVV10 single point with independent-particle optics (8 atoms, 54 k-points, 1 k-point for the optics, 24 empty bands): 31 s on 4 vCPUs (Intel Xeon).", "Together these used 8.4 vCPU-minutes."]}}